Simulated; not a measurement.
{"material": "amorphous Al₃O₃N", "defect": "N vacancy", "method": "These results are calculated by density functional theory, in the hybrid HSE06 unless a key names another functional. The film is modelled by 6 periodic cells, with no surface, which were chosen from 12 for a low energy and a wide gap. First the learned potential PET-MAD-S 1.6 quenched them from the melt at about 60 K/ps, with springs to keep hot anions from pairing. r²SCAN then aged each by keeping whichever of over 100 local disturbances lowered it, and r²SCAN+rVV10 relaxed it to zero stress. Plain r²SCAN then relaxed its atoms once more. Each site is a random N atom of a cell. The film only relaxes about the defect, and isn't melted or annealed with it. The search can move the defect by a bond or more, and to another place at each charge. Our plane-wave PAW DFT code relaxed each charge at fixed volume and spin, first in r²SCAN (500 eV) from distorted starts and from the neighbouring charges' structures, and then in HSE06 (450 eV) from the best of those, at the k-point (¼, ¼, ¼), with Γ too for the band edges. Spin–orbit coupling and zero-point motion are left out. Charged cells have Kumagai and Oba's correction, and vertical levels that of Gake et al., both in our own code, with the film's dielectric constants from perturbation theory in r²SCAN, at Γ in one to three of its cells. A carrier that is trapped away from the defect gets a point charge of its own, even in a neutral cell. Where such a neutral has one pair and no spin, the defect's point charge is shifted by the dipole of the ions' moves. With a distant carrier the correction is rough, and can be off by more than the error stated below.", "known_error": "In our tests, mostly on vacancies, H and main-group guests in oxides and nitrides, a site's thermodynamic level in HSE06 moved by 0.05 eV in VASP at the same structures (root mean square), by 0.2 in a cell four times as large, and by 0.2 with 60% more starts, which moved a mean of six sites by 0.1. Most hardly moved, and a few by 1 eV or more. Those starts moved HSE06's vertical levels by 0.4 eV, and formation energies in both HSE06 and r²SCAN by 0.2, apart from two sites in Si₃N₄. Where we compared them, HSE06's gaps of such cells lay from about 1.5 eV under measured ones (SiO₂ and AlN) to about 1 over (Nb₂O₅), so whether a level near an edge is in a real film's gap isn't settled.", "check_against_measurements": "We found no measured level of an identified defect in an amorphous nitride. In HSE06, eleven vertical levels in amorphous oxides were 0.9 eV from measured absorption, photoemission and detrapping energies (root mean square), which misses our bar of 0.6, though an absorption also has the attraction that these leave out. The error in a change was 1.2 eV, against 2.1 for predicting none. HSE06's thermodynamic levels in two silicate glasses failed against redox potentials in melts: under 80% of pairs were in order, and changes were worse than predicting none. A melt compensates each charge and these cells don't, and the errors follow the defect's charge, by about 1 eV for each unit.", "definitions": "A level is the Fermi level at which two relaxed charges are equal in energy, whatever barrier lies between them. A vertical level keeps the atoms of its first charge, and has no attraction between electron and hole. Each method's edges are its own highest filled and lowest empty levels of the same cell with nothing added. They can be tail states, and they and the film's own traps can lie on the miscoordinated atoms that a fast quench leaves. U is the level at which a charge gains an electron less that at which it loses one. It is given only at sites where every carrier is on or beside the defect, so its mean needn't be the difference of the mean levels. A carrier counts as spread if under about half of it lies in a sphere of 15 atoms' volume. So small a cell can't hold a shallow, hydrogen-like state. A state with no unpaired electron is spin-restricted. Some vertical levels' final states were also tried with two unpaired electrons, of parallel or opposed spins, and the lowest that is on or beside the defect counts. Each method has its own state of each charge, which is the lowest that it found before any correction, except that one with a spread carrier has to be 0.7 eV lower to count, and one with a carrier trapped elsewhere 0.5 eV. Charges that weren't tried can be lower, as the film itself can trap further carriers. A bond is any contact within 0.45 Å of the covalent radii's sum that no third atom bridges at over 80°. But two cations, or two anions, that have two N or O neighbours in common count as bonded only if they share a filled orbital near the gap. Formation energies have the Fermi level at the method's own valence edge, and exchange atoms with N₂ molecules. They leave out what the glass itself gained, where undoing the defect shows a gain. That as first relaxed is of the vacancy where it was made, with no search. An atom's spin or share is that in its Voronoi cell. Where a state lists contacts between the film's cations, two that have an N or O neighbour in common appear only if they share a filled orbital near the gap. A real bond can be missing from that list.", "charges_tried": ["+3", "+2", "+1", "0", "−1"], "site": "1 of 6", "place_angstrom": [3.16, 6.29, 1.48], "bonds_of_the_N_that_was_there_in_r2scan": "Al at 1.85, Al at 1.87, Al at 1.89, Al at 1.92 Å", "the_host_cells_atoms_by_number_of_bonds_in_r2scan": {"Al": {"4": 28, "5": 18, "6": 2}, "N": {"4": 16}, "O": {"3": 42, "4": 6}}, "structure_before_relaxing_made_from_the_r2scan_host": {"lattice_angstrom": [[10.774, 0.157, -0.122], [0.156, 10.521, -0.106], [-0.125, -0.107, 10.393]], "positions_angstrom": {"Al1": [5.99, 8.97, 6.45], "Al2": [10.01, 6.45, 3.83], "Al3": [9.03, 1.43, 5.79], "Al4": [8.91, 4.78, 9.29], "Al5": [5.64, 1.36, 5.29], "Al6": [7.68, 0.82, 0.96], "Al7": [2.91, 2.69, 2.61], "Al8": [1.27, 5.14, 8.08], "Al9": [4.89, 2.21, 9.53], "Al10": [9.44, 9.03, 2.05], "Al11": [3.37, 8.53, 4.75], "Al12": [6.07, 7.65, 3.89], "Al13": [5.68, 3.26, 1.41], "Al14": [7.52, 6.14, 5.97], "Al15": [10.36, 1.23, 1.78], "Al16": [0.39, 3.53, 4.42], "Al17": [7.42, 10.26, 3.69], "Al18": [6.94, 5.5, 3.08], "Al19": [7.24, 8.26, 1.04], "Al20": [1.81, 1.63, 10.02], "Al21": [9.11, 9.63, 8.13], "Al22": [4.69, 8.65, 9.72], "Al23": [5.06, 0.33, 1.96], "Al24": [8.85, 3.89, 2.1], "Al25": [1.78, 0.96, 4.71], "Al26": [5.54, 5.31, 9.24], "Al27": [4.84, 6.03, 6.11], "Al28": [10.25, 7.15, 7.22], "Al29": [6.33, 3.28, 6.9], "Al30": [2.38, 6.76, 10.2], "Al31": [2.74, 8.06, 7.6], "Al32": [7.39, 7.44, 8.73], "Al33": [1.24, 9.18, -0.06], "Al34": [1.91, 7.12, 2.56], "Al35": [1.87, 6.08, 5.5], "Al36": [10.3, 6.59, 0.78], "Al37": [6.49, 0.01, 8.87], "Al38": [3.19, 3.37, 5.77], "Al39": [1.0, 2.23, 6.86], "Al40": [0.38, 3.56, 1.07], "Al41": [0.56, 10.11, 7.22], "Al42": [9.68, 1.63, 9.02], "Al43": [9.36, 4.03, 6.96], "Al44": [2.33, 10.33, 2.22], "Al45": [8.98, 8.81, 5.14], "Al46": [3.57, 0.42, 7.5], "Al47": [3.39, 4.56, 0.68], "Al48": [4.64, 7.42, 1.71], "N49": [1.4, 6.79, 7.15], "N50": [10.15, 3.0, 5.73], "N51": [7.06, 8.84, 4.82], "N52": [2.11, 2.83, 4.29], "N53": [2.14, 3.19, 0.93], "N54": [9.74, 4.83, 0.56], "N55": [6.66, 8.75, 9.76], "N56": [10.15, 5.36, 7.97], "N57": [4.9, 3.92, 10.24], "N58": [5.91, 1.47, 0.71], "N59": [2.81, 8.33, 9.42], "N60": [6.42, 7.02, 2.15], "N61": [4.21, 7.85, 6.32], "N62": [7.74, 9.84, 1.96], "N63": [6.2, 5.98, 4.72], "O64": [4.31, 3.71, 2.37], "O65": [7.42, 9.76, 7.37], "O66": [1.89, 8.7, 1.81], "O67": [4.75, -0.51, 8.6], "O68": [4.79, 9.22, 1.15], "O69": [10.84, 9.83, 8.81], "O70": [1.8, 3.84, 6.99], "O71": [7.35, 5.7, 9.3], "O72": [8.72, 5.33, 3.31], "O73": [2.31, 5.14, 9.49], "O74": [9.72, 8.23, 3.62], "O75": [10.38, 10.09, 1.11], "O76": [4.94, 2.91, 5.73], "O77": [0.61, 7.18, 10.34], "O78": [9.13, 6.86, 5.64], "O79": [7.71, 4.49, 6.58], "O80": [4.86, 6.79, 9.92], "O81": [5.05, 10.56, 6.09], "O82": [8.79, 0.1, 4.65], "O83": [4.45, 8.07, 3.44], "O84": [2.8, 10.04, 4.12], "O85": [5.85, 0.78, 3.61], "O86": [10.16, 8.96, 6.5], "O87": [1.85, 0.24, 0.53], "O88": [3.33, 1.58, 9.03], "O89": [7.06, 4.02, 2.12], "O90": [2.33, 9.75, 7.17], "O91": [3.51, 1.04, 2.34], "O92": [2.07, 7.37, 4.32], "O93": [0.46, 5.27, 4.8], "O94": [2.72, 1.62, 6.4], "O95": [0.7, 1.71, 8.53], "O96": [9.4, 0.74, 7.43], "O97": [7.26, 1.95, 5.84], "O98": [10.54, 3.45, 2.64], "O99": [5.31, 4.86, 7.5], "O100": [0.86, 0.83, 3.06], "O101": [0.33, 6.33, 2.46], "O102": [8.96, 7.67, 1.02], "O103": [6.68, 7.24, 7.11], "O104": [3.39, 5.18, 5.51], "O105": [10.62, 2.14, 0.23], "O106": [0.5, 0.65, 5.9], "O107": [8.19, 0.52, 9.65], "O108": [8.87, 3.16, 8.53], "O109": [6.04, 1.97, 8.24], "O110": [8.69, 1.96, 1.89], "O111": [9.06, 7.84, 8.43]}}, "gap_in_hse06_ev": 4.67, "gap_in_r2scan_ev": 3.72, "levels": [{"charges": "+3/+2", "above_valence_edge_in_hse06_ev": 3.19, "below_conduction_edge_in_hse06_ev": 1.48, "above_valence_edge_in_r2scan_ev": 2.41}, {"charges": "+2/+1", "above_valence_edge_in_hse06_ev": 3.57, "below_conduction_edge_in_hse06_ev": 1.1, "above_valence_edge_in_r2scan_ev": 2.89}, {"charges": "+1/0", "above_valence_edge_in_hse06_ev": 4.03, "below_conduction_edge_in_hse06_ev": 0.64, "above_valence_edge_in_r2scan_ev": 3.28}, {"charges": "0/−1", "above_valence_edge_in_hse06_ev": 3.82, "below_conduction_edge_in_hse06_ev": 0.85, "above_valence_edge_in_r2scan_ev": 3.15}, {"charges": "+1/−1", "above_valence_edge_in_hse06_ev": 3.93, "below_conduction_edge_in_hse06_ev": 0.74, "above_valence_edge_in_r2scan_ev": 3.22}], "vertical_levels": [{"from_charge": "+2", "to_charge": "+3", "above_valence_edge_in_hse06_ev": 1.72, "below_conduction_edge_in_hse06_ev": 2.95}, {"from_charge": "+2", "to_charge": "+1", "above_valence_edge_in_hse06_ev": 4.54, "below_conduction_edge_in_hse06_ev": 0.13}, {"from_charge": "+1", "to_charge": "+2", "above_valence_edge_in_hse06_ev": 1.64, "below_conduction_edge_in_hse06_ev": 3.03}, {"from_charge": "0", "to_charge": "+1", "above_valence_edge_in_hse06_ev": 2.27, "below_conduction_edge_in_hse06_ev": 2.39}, {"from_charge": "0", "to_charge": "−1", "above_valence_edge_in_hse06_ev": 5.04, "below_conduction_edge_in_hse06_ev": -0.38, "notes_on_hse06": ["Here it lies within the conduction band."]}, {"from_charge": "−1", "to_charge": "0", "above_valence_edge_in_hse06_ev": 1.42, "below_conduction_edge_in_hse06_ev": 3.24}], "u_by_charge_in_hse06_ev": {"+2": 0.38, "+1": 0.46, "0": -0.21}, "neutral_formation_energy_as_first_relaxed_in_hse06_ev": 5.62, "neutral_formation_energy_as_first_relaxed_in_r2scan_ev": 5.89, "gained_by_the_glass_itself_in_hse06_ev": 0.15, "gained_by_the_glass_itself_in_r2scan_ev": 0.15, "states_in_hse06": [{"charge": "+3", "unpaired_electrons": 0, "lowest_of_the_charges_tried_at_fermi_levels": "below 3.19 eV", "formation_energy_in_hse06_ev": -5.51, "formation_energy_in_r2scan_ev": -3.06, "correction_included_in_hse06_ev": 1.34, "N_or_O_atoms_that_moved_over_1.2_angstrom_and_may_have_moved_the_defect": 2, "unpaired_electrons_tried_in_either_method": [0], "starts": {"HSE06": 1, "r²SCAN": 12}, "largest_force_ev_per_angstrom": 0.019, "relaxed_positions_of_atoms_that_moved_over_0.15_angstrom": {"Al4": [9.03, 4.66, 9.26], "Al6": [7.56, 0.93, 0.91], "Al10": [9.27, 9.03, 2.03], "Al13": [5.61, 3.43, 1.43], "Al15": [10.29, 1.32, 1.89], "Al19": [7.14, 8.02, 1.0], "Al22": [4.77, 8.83, 9.72], "Al26": [5.7, 5.43, 9.22], "Al30": [2.22, 6.88, 10.19], "Al32": [7.46, 7.21, 8.63], "Al33": [0.82, 9.34, 0.21], "Al37": [6.57, 0.53, 8.42], "Al48": [4.58, 7.64, 1.81], "N55": [6.11, 7.54, 9.8], "N57": [4.86, 4.14, 10.23], "N58": [5.83, 1.68, 0.78], "N59": [3.3, 7.91, 9.32], "N60": [6.28, 6.99, 2.2], "N62": [7.57, 9.8, 1.81], "O64": [4.16, 3.9, 2.29], "O65": [7.38, 9.66, 7.48], "O67": [4.99, -0.27, 8.84], "O69": [10.7, 9.91, 8.91], "O71": [7.49, 5.47, 9.14], "O73": [2.12, 5.2, 9.67], "O77": [0.54, 7.37, 10.4], "O80": [3.02, 6.37, 11.84], "O81": [5.17, 10.62, 6.28], "O90": [2.39, 9.73, 7.39], "O95": [0.73, 1.55, 8.5], "O107": [8.01, 0.59, 9.61], "O108": [9.0, 3.08, 8.48], "O109": [6.02, 2.23, 8.25]}}, {"charge": "+2", "unpaired_electrons": 1, "carriers": "on or beside the defect", "lowest_of_the_charges_tried_at_fermi_levels": "above 3.19 eV and below 3.57 eV", "formation_energy_in_hse06_ev": -2.32, "formation_energy_in_r2scan_ev": -0.64, "correction_included_in_hse06_ev": 0.52, "N_or_O_atoms_that_moved_over_1.2_angstrom_and_may_have_moved_the_defect": 1, "atoms_with_most_spin": [{"atom": "Al26", "spin": 0.51, "from_where_the_vacancy_was_made_angstrom": 3.9, "bonds": "O at 1.80, N at 1.83, O at 1.85 Å"}], "other_minima": [{"uncorrected_energy_over_this_in_hse06_ev": 0.62, "unpaired_electrons": 1, "carriers": "some trapped elsewhere in the film"}, {"uncorrected_energy_over_this_in_hse06_ev": 0.74, "unpaired_electrons": 1}], "unpaired_electrons_tried_in_either_method": [1], "starts": {"HSE06": 5, "r²SCAN": 34}, "largest_force_ev_per_angstrom": 0.019, "relaxed_positions_of_atoms_that_moved_over_0.15_angstrom": {"Al15": [10.32, 1.35, 1.87], "Al22": [4.83, 9.01, 9.78], "Al23": [5.05, 0.47, 2.04], "Al26": [5.53, 5.2, 9.11], "Al30": [2.34, 6.9, 10.17], "Al31": [2.89, 8.02, 7.6], "Al32": [7.36, 7.28, 8.7], "Al33": [0.87, 9.33, 0.21], "Al37": [6.62, 0.5, 8.46], "Al48": [4.62, 7.66, 1.78], "N55": [6.48, 8.32, 9.81], "N58": [5.87, 1.59, 0.82], "N59": [3.33, 8.09, 9.36], "O64": [4.19, 3.91, 2.25], "O67": [4.94, -0.05, 8.88], "O68": [4.75, 9.39, 1.21], "O69": [10.72, 9.87, 8.91], "O71": [7.35, 5.53, 9.21], "O73": [2.2, 5.23, 9.64], "O77": [0.62, 7.35, 10.39], "O80": [3.05, 6.42, 11.84], "O81": [5.11, 10.56, 6.26], "O90": [2.38, 9.73, 7.35], "O109": [6.06, 2.18, 8.22]}}, {"charge": "+1", "unpaired_electrons": 0, "carriers": "on or beside the defect", "lowest_of_the_charges_tried_at_fermi_levels": "above 3.57 eV and below 3.93 eV", "formation_energy_in_hse06_ev": 1.25, "formation_energy_in_r2scan_ev": 2.25, "correction_included_in_hse06_ev": 0.14, "N_or_O_atoms_that_moved_over_1.2_angstrom_and_may_have_moved_the_defect": 1, "other_minima": [{"uncorrected_energy_over_this_in_hse06_ev": 0.16, "unpaired_electrons": 0}], "unpaired_electrons_tried_in_either_method": [0, 2], "starts": {"HSE06": 2, "r²SCAN": 36}, "largest_force_ev_per_angstrom": 0.018, "relaxed_positions_of_atoms_that_moved_over_0.15_angstrom": {"Al22": [4.7, 8.81, 9.75], "Al37": [6.5, 0.14, 8.78], "O64": [4.24, 3.84, 2.27], "O67": [4.76, -0.37, 8.67], "O80": [3.0, 6.27, 11.87]}}, {"charge": "0", "unpaired_electrons": 1, "carriers": "on or beside the defect", "formation_energy_in_hse06_ev": 5.28, "formation_energy_in_r2scan_ev": 5.54, "shortest_new_or_shortened_unbridged_contacts_between_the_films_cations": ["Al30–Al34 at 2.75 Å", "Al34–Al48 at 2.80 Å"], "atoms_with_most_spin": [{"atom": "Al47", "spin": 0.33, "from_where_the_vacancy_was_made_angstrom": 2.2, "bonds": "N at 1.84, N at 1.87, O at 1.95, O at 2.04 Å"}, {"atom": "Al48", "spin": 0.11, "from_where_the_vacancy_was_made_angstrom": 2.0, "bonds": "O at 1.81, O at 1.84, N at 1.92, O at 2.14, Al at 2.80 Å"}, {"atom": "Al30", "spin": 0.1, "from_where_the_vacancy_was_made_angstrom": 1.7, "bonds": "O at 1.79, N at 1.84, O at 1.95, O at 1.98, Al at 2.75 Å"}, {"atom": "Al34", "spin": 0.1, "from_where_the_vacancy_was_made_angstrom": 1.8, "bonds": "O at 1.80, O at 1.80, O at 1.82, Al at 2.75, Al at 2.80 Å"}], "other_minima": [{"uncorrected_energy_over_this_in_hse06_ev": 0.49, "unpaired_electrons": 1}], "unpaired_electrons_tried_in_either_method": [1], "starts": {"HSE06": 2, "r²SCAN": 48}, "largest_force_ev_per_angstrom": 0.034, "relaxed_positions_of_atoms_that_moved_over_0.15_angstrom": {"Al6": [7.84, 0.74, 1.08], "Al10": [10.19, 8.99, 2.13], "Al15": [10.22, 1.53, 1.99], "Al19": [7.39, 8.34, 1.13], "Al23": [5.22, 0.25, 1.95], "Al30": [2.68, 6.65, 10.25], "Al33": [1.44, 9.02, -0.41], "Al47": [3.34, 4.33, 0.57], "Al48": [4.64, 7.61, 1.76], "N53": [2.09, 3.01, 0.88], "N59": [2.89, 8.21, 9.3], "N62": [7.18, 9.94, 1.99], "O66": [1.22, 8.82, 2.07], "O68": [4.59, 9.27, 1.06], "O75": [9.7, 10.49, 1.5], "O77": [0.8, 7.16, 10.39], "O80": [4.66, 6.66, 10.19], "O83": [4.58, 8.28, 3.47], "O85": [5.83, 0.96, 3.72], "O87": [1.79, 0.04, 0.48], "O89": [6.98, 4.18, 2.01], "O92": [2.2, 7.3, 4.22], "O102": [9.19, 7.88, 1.09], "O110": [8.52, 2.19, 1.94]}}, {"charge": "−1", "unpaired_electrons": 0, "carriers": "on or beside the defect", "lowest_of_the_charges_tried_at_fermi_levels": "above 3.93 eV", "formation_energy_in_hse06_ev": 9.1, "formation_energy_in_r2scan_ev": 8.69, "correction_included_in_hse06_ev": 0.18, "shortest_new_or_shortened_unbridged_contacts_between_the_films_cations": ["Al30–Al47 at 2.48 Å", "Al30–Al34 at 2.80 Å", "Al34–Al48 at 2.87 Å"], "unpaired_electrons_tried_in_either_method": [0], "starts": {"HSE06": 1, "r²SCAN": 33}, "largest_force_ev_per_angstrom": 0.023, "relaxed_positions_of_atoms_that_moved_over_0.15_angstrom": {"Al6": [7.88, 0.78, 1.07], "Al7": [3.08, 2.64, 2.63], "Al8": [1.05, 5.04, 8.05], "Al10": [10.23, 9.07, 2.13], "Al15": [10.31, 1.64, 1.92], "Al19": [7.43, 8.36, 1.14], "Al23": [5.25, 0.28, 1.98], "Al24": [8.86, 4.05, 1.95], "Al30": [2.76, 6.63, 10.31], "Al33": [1.45, 9.0, -0.41], "Al37": [6.5, 0.02, 9.02], "Al40": [0.52, 3.67, 0.67], "Al47": [3.03, 4.27, -0.04], "Al48": [4.71, 7.57, 1.76], "N53": [2.22, 3.0, 1.04], "N56": [9.98, 5.43, 7.82], "N57": [4.76, 3.83, 10.2], "N59": [2.94, 8.2, 9.34], "N62": [7.23, 9.97, 1.98], "O64": [4.58, 3.49, 2.68], "O66": [1.26, 8.82, 2.06], "O68": [4.62, 9.26, 1.12], "O73": [1.22, 4.05, 9.49], "O74": [9.86, 8.27, 3.66], "O75": [9.77, 10.57, 1.46], "O77": [0.82, 7.14, 10.35], "O80": [4.78, 6.74, 10.27], "O83": [4.55, 8.18, 3.49], "O85": [5.84, 0.89, 3.76], "O87": [1.81, 0.02, 0.46], "O89": [7.05, 4.26, 1.85], "O95": [0.7, 1.45, 8.43], "O102": [9.23, 7.94, 1.09], "O110": [8.59, 2.25, 1.8]}}]}